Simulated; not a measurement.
{"formula": "TlYSiS4", "space_group": "P2_1/m", "property": "relaxed structure and formation energy", "method": {"name": "r²SCAN+rVV10", "program": "our DFT code"}, "notes": ["A learned potential took the relaxation's first steps, and DFT finished it. No distortion of lower symmetry was looked for, except any that an order of spins or orbitals brings, so the crystal may be unstable against one.", "The values with spin–orbit coupling rest on a further run, with no atom moved. All the others leave it out. In our tests on six compounds, our DFT code and VASP differed by 0.01 eV per atom on average in the coupling's effect on the formation energy.", "The hull is built from a list of measured and predicted phases of these elements, in the same method. Most of those were relaxed by a learned potential and then loosely by DFT, which in a few left the potential's cell as it was.", "In our tests the cohesive energies of 22 transition metals missed by 0.4 eV per atom on average, and a compound carries its elements' errors in proportion.", "Without spin–orbit coupling, which lowers free atoms of Tl, Pb, Bi and Po, the cohesive energy is too high.", "A label such as S1 counts that element's sites, in the structure's order.", "The gap in r²SCAN+rVV10 is typically 20 to 30% too narrow, by our tests.", "With spin–orbit coupling a gap in r²SCAN+rVV10 is usually too narrow, so it needn't be nearer the real one than the gap without."], "structure": {"cell": {"a": 6.346, "b": 6.502, "c": 8.579, "beta": 108.21}, "sites": [["Tl", "2e", 0.2413, 0.25, 0.4347], ["Y", "2e", 0.2679, 0.25, 0.9468], ["Si", "2e", 0.7175, 0.25, 0.8224], ["S", "2e", 0.9189, 0.25, 0.0716], ["S", "2e", 0.9105, 0.25, 0.6636], ["S", "4f", 0.5045, 0.0032, 0.2143]], "relaxed_in": "r²SCAN+rVV10", "before_relaxation": {"source": "a calculated one from the Alexandria database", "space_group": "P2_1/m", "cell": {"a": 6.43, "b": 6.583, "c": 8.769, "beta": 107.17}, "sites": [["Tl", "2e", 0.239, 0.25, 0.4308], ["Y", "2e", 0.2702, 0.25, 0.9481], ["Si", "2e", 0.7246, 0.25, 0.8286], ["S", "2e", 0.9209, 0.25, 0.0712], ["S", "2e", 0.9207, 0.25, 0.6734], ["S", "4f", 0.496, 0.0012, 0.208]]}}, "values": {"formation_energy_eV_per_atom": -1.361, "energy_above_hull_meV_per_atom": 5, "cohesive_energy_eV_per_atom": 4.76, "band_gap_eV": 2.8, "gap_is_direct": false, "least_direct_gap_eV": 2.84, "density_g_per_cm3": 4.44, "volume_Å3_per_atom": 24.02, "magnetic_order": "none", "formation_energy_with_spin_orbit_eV_per_atom": -1.336, "band_gap_with_spin_orbit_eV": 2.68, "least_direct_gap_with_spin_orbit_eV": 2.68, "dimensions_of_bonding": 3, "is_polar": false, "nearest_neighbours_Å": {"Si–S": 2.1, "Y–S": 2.75, "Tl–S": 3.15}, "neighbours": {"Tl": "8 S at 3.15 to 3.42 Å [1 more S at 4.08 Å]", "Y": "8 S (6 at 2.75 to 2.82 and 2 at 3.45 Å) and 2 Si at 3.32 and 3.34 Å [1 more S at 3.93 Å]", "Si": "4 S (1 at 2.10, 1 at 2.12 and 2 at 2.13 Å) [SiS₄ tetrahedron, angles 102 to 113°]", "S1": "1 Si at 2.12 Å, 3 Y (1 at 2.75 and 2 at 3.45 Å) and 1 Tl at 3.15 Å", "S2": "1 Si at 2.10 Å, 1 Y at 2.76 Å and 3 Tl (1 at 3.29 and 2 at 3.42 Å)", "S3": "1 Si at 2.13 Å, 2 Y at 2.82 Å and 2 Tl at 3.30 and 3.37 Å"}, "shortest_distances_of_other_pairs_Å": {"Tl–Si": 3.73}, "lowest_mixture_of_other_formulas": [{"formula": "Tl2Si2S5", "space_group": "C2/c", "share_of_atoms": 0.643, "formation_energy_eV_per_atom": -0.734, "structure_is_from": "OQMD"}, {"formula": "Y2S3", "space_group": "Pnma", "share_of_atoms": 0.357, "formation_energy_eV_per_atom": -2.427, "structure_is_from": "the Materials Project"}], "energy_above_that_mixture_meV_per_atom": -23}, "notes_on_the_results": {"notes": ["Through its 8 S, Tl shares faces with 2 Y, edges with 4 Tl, 2 Y and 3 Si, and corners with 2 Tl, 4 Y and 2 Si. Through its 8 S, Y shares faces with 2 Tl, edges with 2 Tl, 4 Y and 4 Si, and corners with 4 Tl and 2 Y. Through its 4 S, Si shares edges with 3 Tl and 4 Y, and corners with 2 Tl.", "The formation energy is relative to hcp Tl, hcp Y (ferromagnetic in r²SCAN+rVV10, unlike the real metal; the moments lower that metal by about 40 meV per Y atom), diamond Si and orthorhombic S₈.", "The crystal lies 5 meV per atom above another structure of this formula, one built by analogy with a form of CsDySiS₄, in space group P2_12_12_1. That structure has a formation energy of −1.366 eV per atom and 24.3 Å³ per atom, and is listed with 28 atoms in its primitive cell. On its own mesh of k-points, that structure's gap is 3.0 eV in r²SCAN+rVV10.", "The Y₂S₃ in the mixture lies 10 meV per atom below a measured form, which is in space group P2_1/m (COD 4030479).", "No moments survive from a start with parallel spins.", "The band gap is indirect, from Γ to the zone-boundary point k = (0.5, 0, −0.5). The least direct gap lies at a point near k = (0.08, 0, −0.07). Here k is in the reciprocal axes of the conventional cell."], "on_the_method": {"known_error": "On compounds with a large volume per atom in our tests, it missed measured formation enthalpies by 0.06 eV per atom and volumes by 1.7% on average. Its competing phases and elements may have used any of our builds. Put on one zero, their energies agreed within 0.13 meV per atom in nine of ten, but about one magnetic run in fifty ended in another state."}}, "run_times": {"relaxation_and_ground_state": ["The learned potential PET-MAD, first guess at the structure, which DFT may not use (14 atoms): 13 s on 4 vCPUs (AMD EPYC).", "Our DFT code, r²SCAN+rVV10 single point, 2 runs (14 atoms): 17 s (3×3×3 k-mesh) and 32 s (30 k-points, spin-polarised) on 4 vCPUs (Intel Xeon).", "Our DFT code, r²SCAN+rVV10 relaxation, 2 runs (14 atoms): 12 s (30 k-points, 7 steps) and 12 s (120 k-points, 2 steps) on 16 vCPUs (Intel Xeon).", "Our DFT code, r²SCAN+rVV10 single point with band energies, 3 runs (14 atoms, 30 k-points): from 7 s (bands at 30 k-points) to 15 s (bands at 75 k-points) on 16 vCPUs (Intel Xeon), summing to 31 s.", "Our DFT code, r²SCAN+rVV10+SOC single point with band energies, 2 runs (14 atoms, 3×3×3 k-mesh): 11 s (bands at 13 k-points) and 17 s (with a search for the band edges over many further k-points) on 16 vCPUs (Intel Xeon).", "Together these used 26 vCPU-minutes."]}}